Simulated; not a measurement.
{"formula": "BaCaAu4Sn2", "space_group": "R-3m", "property": "Mössbauer parameters", "of": {"nucleus": "119Sn"}, "method": {"name": "r²SCAN", "program": "dft", "known_error": "In our tests its isomer shifts missed 27 measured ones by 0.12 mm/s on average, and its splittings were typically a quarter off, and too large for tin(II)."}, "notes": ["The parameters are for atoms at rest. Velocities are for the γ ray of 23.87 keV. The splitting has the sign of eQVzz, for the excited level's tabulated quadrupole moment Q of −132 mb (Stone, IAEA, INDC(NDS)-0833, 2021).", "The isomer shift is against CaSnO₃ or SnO₂, from the density at the nucleus by a straight line that is fitted to the measured shifts of 27 sites. How well it ranks similar crystals hasn't been tested.", "Spin–orbit coupling is left out, which can move the gradients at and beside Au and Sn. In our tests it moved some heavy elements' by next to nothing, and Bi's in Bi₂Se₃ by over half."], "caution": "The crystal's structure or ground state is in some doubt; see the notes after the results.", "structure": {"cell": {"a": 4.893, "c": 28.476}, "sites": [["Ba", "3a", 0, 0, 0], ["Ca", "3b", 0, 0, 0.5], ["Au", "6c", 0, 0, 0.1328], ["Au", "6c", 0, 0, 0.3985], ["Sn", "6c", 0, 0, 0.2399]], "relaxed_in": "r²SCAN", "starting_structure": "a calculated one from the Alexandria database"}, "values": {"sites": {"Sn": {"isomer_shift_mm_per_s": 2.25, "quadrupole_splitting_mm_per_s": 0.17, "Vzz_1e21_V_per_m2": -2.0, "asymmetry": 0, "Vzz_axis": "along c (towards a neighbouring Au)"}}}, "ground_state": {"method": "r²SCAN", "program": "dft", "energy_above_hull_meV_per_atom": 110, "magnetic_order": "none"}, "notes_on_the_results": {"notes": ["By Löwdin's projections, Sn's valence shell holds 1.60 s and 2.92 p electrons, of which the p orbital along the axis of Vzz holds 0.99 electrons, and the two across it 0.97 each on average. These counts move charge from anions to cations, so they compare only between sites with like neighbours, and to about 0.03 electron. In our tests an imbalance of under 0.2 electron followed the gradient poorly. In a few test crystals an s electron was worth about +3.6 mm/s of shift, and a p electron −0.4.", "The remaining notes are on the crystal's structure and ground state.", "Started from a learned potential's guess instead, DFT relaxes the crystal into another form, with space group R-3m and 25.35 Å³ per atom, which is 7 meV per atom lower, and which the energy above the hull doesn't count."]}, "run_times": {"this_property": ["r²SCAN single point with electric field gradients, 2 runs (8 atoms): 13 s (1,323 k-points) and 19 s (2,646 k-points) on 16 vCPUs (AMD EPYC).", "r²SCAN single point (8 atoms, 500 k-points): 25 s on 4 vCPUs (AMD EPYC).", "Together these used 10 vCPU-minutes."]}}